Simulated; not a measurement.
{"formula": "AgAuCd2", "space_group": "Fm-3m", "property": "plasma frequency and Fermi velocity", "method": {"name": "r²SCAN", "program": "The DFT code and BoltzTraP2 26.3.1", "known_error": "In our tests on 28 metals, its plasma frequencies missed the measured ones by 13% in the median and were mostly too high, most of all in the magnets Fe and FeSn, at 1.7 and 2.6 times the measured."}, "notes": ["BoltzTraP2 interpolated the bands from 104 irreducible k-points. The sums over the Fermi surface are at 300 K, without spin–orbit coupling. The plasma frequency is Drude's, unscreened. All electrons are taken to have one mean free path λ, which isn't calculated. Correlations that make electrons heavier are left out."], "structure": {"cell": {"a": 6.691}, "sites": [["Ag", "4a", 0, 0, 0], ["Au", "4b", 0.5, 0.5, 0.5], ["Cd", "8c", 0.25, 0.25, 0.25]], "relaxed_in": "r²SCAN", "starting_structure": "a measured one from the Crystallography Open Database"}, "values": {"plasma_frequency_eV": 8.75, "rms_fermi_velocity_1e5_m_per_s": 15.0, "resistivity_times_mean_free_path_1e-16_ohm_m2": 9.66}, "ground_state": {"method": "r²SCAN", "program": "dft", "energy_above_hull_meV_per_atom": 3, "magnetic_order": "none"}, "notes_on_the_results": {"notes": ["On their own k-mesh, these sums have 0.25 states per eV and atom at the Fermi level."]}, "run_times": {"this_property": ["r²SCAN single point with band energies, 3 runs (4 atoms, 9×9×9 k-mesh): from 6 s (bands at 104 k-points) to 13 s (bands at 320 k-points) on 4 vCPUs (AMD EPYC), summing to 26 s.", "BoltzTraP2, band interpolation and Boltzmann transport, 2 runs (4 atoms, 3 bands): 8 s (45 irreducible k-points) and 9 s (104 irreducible k-points) on 4 vCPUs (AMD EPYC).", "Together these used 2.9 vCPU-minutes."]}}